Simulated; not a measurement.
{"formula": "Pd7AuSe2", "space_group": "I4/mmm", "property": "Bader charges", "method": {"name": "r²SCAN, with Bader's analysis of the density", "program": "our DFT code", "known_error": "In our tests on over 100 crystals, our DFT code's and VASP's mean charges of an element differed by 0.01 e in the median, and by about 0.3 e at most, in perchlorates, where our DFT code's match a calculation with all the electrons."}, "notes": ["Sites are numbered by element in the order of the structure's list, and are given only where an element's atoms differ by 0.05 e or more.", "A Bader charge is not an oxidation state: in a salt it's usually smaller, and in an alloy it also counts how the atoms share the space.", "Our own script averages the atoms' charges, and gives any maximum of the density on a bond between two like atoms of a non-metal or metalloid to those atoms.", "Electrons between the atoms, as in an electride, count as an atom's unless the density has a maximum there.", "The values leave out spin–orbit coupling."], "values": {"mean_charges_e": {"Pd": 0.06, "Au": -0.18, "Se": -0.12}, "charges_of_unlike_sites_e": {"Pd1": -0.02, "Pd2": 0.09, "Pd3": 0.06}, "mean_basin_volumes_Å3": {"Pd": 16.7, "Au": 17.8, "Se": 16.6}}, "structure": {"cell": {"a": 4.028, "c": 20.653}, "sites": [["Pd", "2a", 0, 0, 0], ["Pd", "4d", 0, 0.5, 0.25], ["Pd", "8g", 0, 0.5, 0.0965], ["Au", "2b", 0, 0, 0.5], ["Se", "4e", 0, 0, 0.1696]], "relaxed_in": "r²SCAN", "starting_structure": "a calculated one from the Alexandria database"}, "ground_state": {"method": "r²SCAN", "program": "our DFT code", "energy_above_hull_meV_per_atom": 67, "magnetic_order": "none"}, "run_times": {"this_property": ["Our DFT code, r²SCAN single point with Bader charges (10 atoms, 576 k-points): 16 s on 4 vCPUs (AMD EPYC)."]}}